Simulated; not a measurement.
{"formula": "LaNbO4", "space_group": "I4_1/a", "property": "point defect", "of": {"defect": "V on Nb's site"}, "method": {"name": "r²SCAN supercell at one k-point, searched from several starting structures in PBEsol, relaxed in VASP, given its energies by single points in our DFT code, corrected for its size, and set against HSE06's band edges", "program": "VASP 6.6.1 for the supercells' structures, with our DFT code for their energies, our DFT code for the band edges and the permittivity, and pydefect 0.10.1 for the correction", "known_error": "Twenty-nine levels of Ti to Cu, nearly all in tetrahedral semiconductors, were 0.2 eV from measured ones on average, but both in gaps of over 3.5 eV were 0.8 too high; formation energies were 0.5 eV off for Schottky and Frenkel pairs, nearly all in halides, and a like calculation of neutral oxygen vacancies was 0.8 eV off. All those tests but the oxygen vacancies' had VASP's energies for the supercells, and not our DFT code's. The cells weren't relaxed again in our DFT code, which would usually change the energies only slightly. A capture's relaxation and emission peak are more sensitive to that."}, "notes": ["Charges from +4 to −2 were calculated, in a supercell of 60 atoms whose images lie 10.3 Å apart. There, at one mean-value k-point, away from Γ, VASP relaxed 29 defect structures with PBEsol, and then, with r²SCAN, the best at each charge that the defect held. A relaxation stops, often at its first step in the second functional, once it is predicted to gain under 4 meV more in the first or 8 meV in the second, and that gain is counted. One that runs out of steps may have up to 50 meV left. The size correction (after Kumagai and Oba) uses a static permittivity of 13.6 to 18.4 by axis.", "Where V has a partly filled d or f shell, its levels are less sure, since r²SCAN misplaces such a shell.", "The remaining notes are on the crystal's structure and ground state.", "In a wide-gap oxide of Ti, V, Nb, Ta, Mo or W, the gap in r²SCAN is typically 0 to 15% below the measured edge of absorption, by our tests."], "caution": "Some of these results are doubtful; see the notes after them.", "structure": {"origin_choice": 2, "cell": {"a": 5.406, "c": 11.625}, "sites": [["La", "4a", 0, 0.25, 0.125], ["Nb", "4b", 0, 0.25, 0.625], ["O", "16f", 0.1609, 0.0067, 0.7109]], "relaxed_in": "r²SCAN", "starting_structure": "a calculated one from the Materials Project"}, "values": {"host_band_gap_eV": 5.78, "stable_charges": [2, 0, -1, -2], "further_charges_may_be_stable": true, "transition_levels": [{"charges": "+2/0", "above_valence_band_eV": 0.66, "below_conduction_band_eV": 5.11}, {"charges": "0/-1", "above_valence_band_eV": 4.29, "below_conduction_band_eV": 1.48}, {"charges": "-1/-2", "above_valence_band_eV": 4.64, "below_conduction_band_eV": 1.14}], "formation_energy_with_fermi_level_at_valence_band_top_eV": {"+2": null, "0": 0.23, "-1": 4.53, "-2": 9.17}, "formation_energy_with_fermi_level_in_mid_gap_eV": 0.23, "growth_for_these_energies": {"favours_the_defect": "most", "chemical_potentials_from_elements_at_0_K_eV": {"V": -7.56, "Nb": -8.39}, "in_equilibrium_with": ["solid LaVO₄ from the Materials Project"]}, "unpaired_electrons": {"+2": null, "0": 0, "-1": 1, "-2": 2}, "capture_of_a_carrier": {"charge_before": -1, "captures": "hole", "zero_phonon_line_eV": 4.29, "relaxation_energy_eV": 1.05, "mean_phonon_energy_meV": 80, "huang_rhys_factor": 13.1, "classical_barrier_to_nonradiative_capture_eV": 2.52, "emission_peak_if_radiative_eV": 3.25, "emission_width_at_300_K_eV": 0.71}}, "ground_state": {"method": "r²SCAN", "program": "our DFT code", "energy_above_hull_meV_per_atom": 0, "magnetic_order": "none"}, "notes_on_the_results": {"notes": ["Aligned by the mean electrostatic potential, HSE06's valence-band top lies 0.69 eV below r²SCAN's, and its conduction-band bottom 0.45 eV above r²SCAN's, whose gap is 4.63 eV with the supercell's settings. Unless it is said below, a deep level stays put while those edges move, so its depth changes by that edge's shift.", "The formation energies and levels are from single points in our DFT code with r²SCAN, at the same k-point, on the structures that VASP relaxed: the perfect cell's and the defect's at charges of +3, +2, +1, 0, −1 and −2, and also as the trapped hole distorts it. The elements' energies are our DFT code's too, as the chemical potentials are. The structures, the spins, the orbitals that decide which states count and the relaxation that follows a capture are VASP's. So are r²SCAN's own gap and band edges above, and the energy by which the perfect crystal traps a carrier, which therefore compares only roughly with the energies here.", "The level (+2/0) takes more than one electron at once (negative U), and there the charge +1 lies 0.14 eV higher with its hole self-trapped (and its self-interaction taken out).", "At a charge of 0, it has 4 O at 1.74 Å, where Nb had 4 O at 1.87 Å. At a charge of −1, with one unpaired electron and 94% of the atoms' spin on one V, it has 4 O at 1.82 Å, where Nb had 4 O at 1.87 Å. At a charge of +2, it has 5 O at 1.68 to 1.89 Å, where Nb had 4 O at 1.87 Å, and lies 0.7 Å off the site, and one O atom has moved 1.1 Å towards the defect's site. At a charge of −2, with two unpaired electrons and 96% of the atoms' spin on one V, it has 4 O at 1.93 Å, where Nb had 4 O at 1.87 Å.", "At a charge of −1 the defect can capture a hole from the valence-band top, which frees 4.29 eV. The atoms then move, by 1.6 amu^½ Å in mass-weighted distance, and give 1.05 eV to phonons, so the emission peaks at 3.25 eV. Of that relaxation, 0.36 eV is the correction for the cell's size, mostly for the ions' polarisation beyond it. The motion and its forces are only those within the cell. By the forces that set off that motion, the phonons' mean energy is 80 meV, and so the Huang–Rhys factor is 13. That makes the band 0.68 eV wide at half its height in the cold, and 0.71 eV at 300 K. The two states' parabolas cross 2.5 eV up, which is the classical barrier to capture without light. Any error in HSE06's gap passes into these energies. Stiff modes rule the phonons' mean energy, so the Huang–Rhys factor is a lower bound. This isn't the light of a transition within V's own d or f shells, which wasn't calculated. The hole is taken from its band's edge, though by this method it first traps itself in this crystal, by 0.49 eV, which would lower the zero-phonon line by as much. In our tests in GaN, this method's emission peaks were 0.15 to 0.9 eV too low.", "A state at a charge of +3 isn't counted, since this method can't put a further, loosely held hole on the same footing as the trapped first one.", "With the Fermi level at the valence-band top, the formation energy is −0.29 eV at a charge of +1. By these runs that charge is never stable.", "O₂ is taken as no richer than at 1000 K and 1 bar, and all else is at 0 K. With the Fermi level near enough to the valence-band top, or less than 1.25 eV below the conduction-band bottom, its energy is below zero, so it would form until it had pushed the Fermi level back.", "The level (+2/0) lies inside r²SCAN's own valence band, and would leave the gap if it moved with that edge to HSE06's. By this method, but for the move of the valence-band top to HSE06's, the last hole at a charge of +2 is bound hardly more deeply, if at all, than one that traps itself in the perfect crystal, which gains 0.49 eV with its self-interaction avoided. So it may belong or pass to the host, and that charge may not be stable. An electron that might trap itself beside it wasn't sought. This V has no valence electron left to give once the defect's charge is 0, so at +2 the further holes are on the host's atoms, some of which may have formed a new bond. Only the nearest neighbours are listed, so longer bonds may be left out. In such a compound of Nb, HSE06's gap may be too wide as well as too narrow, and the levels' depths err with it. The edges' error also passes into the formation energies of charged states, and of those with a shallow or localised carrier.", "With two or more holes, this defect may have a lower structure than the search found, since the atoms around it can then bond or move in more ways than were tried. So the values that this is likeliest to change aren't given, and the others are for the structures that were found."]}, "run_times": {"this_property": ["Our DFT code, r²SCAN single point, 9 runs: from 7 s (12 atoms, 75 k-points) to 79 s (60 atoms, 1 k-point, spin-polarised, charged cell) on 4 vCPUs, summing to 6.3 min.", "Our DFT code, HSE06 single point with band energies (12 atoms, 32 k-points, bands at 4 k-points): 38 s on 16 vCPUs (AMD EPYC).", "Our DFT code, r²SCAN single point with band energies, 2 runs (12 atoms, 128 k-points): 9 s (bands at 4 k-points) and 15 s (bands at 15 k-points) on 4 vCPUs.", "Our DFT code, r²SCAN DFPT Γ-point phonons, permittivity and Born charges with their ground state (12 atoms, 75 k-points, further k-points of its own for the field's response): 29 s on 16 vCPUs (AMD EPYC).", "pydefect, finite-size charge corrections, 36 runs: 2 to 5 s each on 4 vCPUs (AMD EPYC), summing to 94 s.", "Its runs, timed or not, include those on the perfect crystal, and any on an element, but not those behind its hull of competing phases."]}}